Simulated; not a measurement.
{"formula": "CaBi6O4(PO4)4", "space_group": "P-1", "property": "effective masses", "method": {"name": "r²SCAN without spin–orbit coupling or phonons, as the bare bands' conductivity masses, averaged over each edge's carriers at 300 K", "program": "The DFT code and BoltzTraP2 26.3.1"}, "notes": ["A carrier's mass is the harmonic mean over directions.", "The distance to the next band is the least at one k-point, among the states within 0.1 eV of the edge.", "Spin–orbit coupling on its heavy atoms can change the masses markedly.", "Coordinates of k are in the reciprocal axes of the conventional cell.", "The remaining notes are on the crystal's structure and ground state.", "With spin–orbit coupling a gap in r²SCAN is usually too narrow, so it needn't be nearer the real one than the gap without."], "caution": "Some of these results are doubtful; see the notes after them.", "values": {"electron_mass_mₑ": 1.7, "electron_masses_by_direction_mₑ": {"at 11° from the normal to the ab plane": 0.74, "at 10° from [110]": 2.9, "at 12° from [1−10]": 13}, "electron_density_of_states_mass_mₑ": 3.9, "effective_density_of_conduction_states_at_300_K_per_cm3": 2e+20, "conduction_bottom_at": "near k = (−0.25, 0.15, 0.05)", "distance_to_the_next_conduction_band_eV": 0.3, "hole_mass_mₑ": 4.6, "hole_masses_by_direction_mₑ": {"at 16° from the normal to the ab plane": 3.0, "at 15° from a": 5.7, "at 15° from the normal to the ac plane": 6.9}, "hole_density_of_states_mass_mₑ": 8.2, "effective_density_of_valence_states_at_300_K_per_cm3": 5.9e+20, "valence_top_at": "near k = (0.14, −0.51, 0.03)", "distance_to_the_next_valence_band_eV": 0.01}, "structure": {"cell": {"a": 6.913, "b": 7.587, "c": 9.232, "alpha": 107.04, "beta": 93.77, "gamma": 112.47}, "sites": [["Ca", "1a", 0, 0, 0], ["Bi", "2i", 0.1895, 0.6973, 0.6748], ["Bi", "2i", 0.3372, 0.1327, 0.5123], ["Bi", "2i", 0.4315, 0.788, 0.0823], ["P", "2i", 0.0513, 0.2665, 0.7621], ["P", "2i", 0.3391, 0.3893, 0.2522], ["O", "2i", 0.0542, 0.7967, 0.4095], ["O", "2i", 0.1104, 0.8298, 0.146], ["O", "2i", 0.1205, 0.2432, 0.2692], ["O", "2i", 0.1491, 0.5008, 0.834], ["O", "2i", 0.225, 0.1846, 0.7603], ["O", "2i", 0.3192, 0.9079, 0.9015], ["O", "2i", 0.3446, 0.3136, 0.0794], ["O", "2i", 0.3589, 0.6086, 0.3078], ["O", "2i", 0.4472, 0.9713, 0.6349], ["O", "2i", 0.4798, 0.6212, 0.6483]], "relaxed_in": "r²SCAN", "starting_structure": "a measured one from the Crystallography Open Database"}, "ground_state": {"method": "r²SCAN", "program": "dft", "energy_above_hull_meV_per_atom": 0, "magnetic_order": "none"}, "notes_on_the_results": {"notes": ["The remaining notes are on the crystal's structure and ground state.", "Without spin–orbit coupling, a wide gap in r²SCAN of an oxide of Bi is typically within about 10% of the measured edge of absorption."], "on_the_method": {"known_error": "We have no test on bands as narrow as its holes', whose masses depend strongly on the functional, and whose real carriers often hop as small polarons."}}, "run_times": {"this_property": ["r²SCAN single point with band energies, 6 runs (31 atoms, 24 k-points): from 8 s (bands at 2 k-points) to 43 s (bands at 320 k-points) on 16 vCPUs (AMD EPYC), summing to 2.9 min.", "BoltzTraP2, band interpolation and Boltzmann transport (31 atoms, 8 bands, 561 irreducible k-points): 8 s on 4 vCPUs (AMD EPYC).", "Together these used 47 vCPU-minutes."]}}